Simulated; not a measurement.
{"formula": "BaCa(CO3)2", "space_group": "P2_1/m", "property": "point defect", "of": {"defect": "N on O's site", "site": ["O", "4f", 0.3475, 0.5394, 0.1064]}, "method": {"name": "r²SCAN supercell at one k-point, searched from several starting structures in PBEsol, corrected for its size, and set against HSE06's band edges", "program": "VASP 6.6.1, with our DFT code for the band edges and the permittivity, and pydefect 0.10.1 for the correction", "known_error": "Twenty-four acceptors' levels were 0.26 eV from measured ones on average, and mostly too deep; formation energies were 0.5 eV off for Schottky and Frenkel pairs, nearly all in halides, and a like calculation of neutral oxygen vacancies was 0.8 eV off."}, "notes": ["The remaining notes are on the crystal's structure and ground state.", "The gap in r²SCAN is typically 20 to 30% too narrow, by our tests."], "caution": "Some of these results are doubtful; see the notes after them.", "values": {"host_band_gap_eV": 6.72, "stable_charges": [1, 0, -1], "transition_levels": [{"charges": "+1/0", "above_valence_band_eV": 0.86, "below_conduction_band_eV": 5.87}, {"charges": "0/-1", "above_valence_band_eV": 2.71, "below_conduction_band_eV": 4.02}], "formation_energy_with_fermi_level_at_valence_band_top_eV": {"+1": 1.75, "0": 2.61, "-1": 5.32}, "formation_energy_with_fermi_level_in_mid_gap_eV": 1.95, "growth_for_these_energies": {"favours_the_defect": "most", "chemical_potentials_from_elements_at_0_K_eV": {"N": -1.03, "O": -2.88}, "in_equilibrium_with": ["elemental C", "N₂ gas at 1000 K and 1 bar", "solid BaCO₃ from the Materials Project", "solid CaO from the Materials Project"]}, "unpaired_electrons": {"+1": 0, "0": 1, "-1": 0}, "capture_of_a_carrier": {"charge_before": 0, "captures": "electron", "zero_phonon_line_eV": 4.02, "relaxation_energy_eV": 1.35, "mean_phonon_energy_meV": 90, "huang_rhys_factor": 15.0, "classical_barrier_to_nonradiative_capture_eV": 1.31, "emission_peak_if_radiative_eV": 2.66, "emission_width_at_300_K_eV": 0.85}}, "structure": {"cell": {"a": 6.541, "b": 5.249, "c": 8.094, "beta": 106.21}, "sites": [["Ba", "2e", 0.2102, 0.25, 0.3518], ["Ca", "2e", 0.3038, 0.25, 0.8767], ["C", "2e", 0.7478, 0.25, 0.399], ["C", "2e", 0.7531, 0.25, 0.8854], ["O", "2e", 0.64, 0.25, 0.5085], ["O", "2e", 0.9374, 0.25, 0.8638], ["O", "4f", 0.1923, 0.5382, 0.6538], ["O", "4f", 0.3475, 0.5394, 0.1064]], "relaxed_in": "r²SCAN", "starting_structure": "a measured one from the Crystallography Open Database"}, "ground_state": {"method": "r²SCAN", "program": "our DFT code", "energy_above_hull_meV_per_atom": 0, "magnetic_order": "none"}, "notes_on_the_results": {"notes": ["Charges from +1 to −1 were calculated, in a supercell of 80 atoms whose images lie 10.3 Å apart. There, at one mean-value k-point, away from Γ, VASP relaxed ten defect structures with PBEsol, and then, with r²SCAN, the best at each charge that the defect held. A relaxation stops, often at its first step in the second functional, once it is predicted to gain under 4 meV more in the first or 8 meV in the second, and that gain is counted. One that runs out of steps may have up to 50 meV left. The size correction (after Kumagai and Oba) uses a static permittivity of 7.4 to 9.6 by axis. Of three sites it is on the one that is lowest at a charge of −1, by 0.07 and 0.16 eV in PBEsol. Its other charges were started only there, and on another site its levels may differ. Of the four sites that O has, only three were calculated.", "Aligned by the mean electrostatic potential, HSE06's valence-band top lies 0.87 eV below r²SCAN's, and its conduction-band bottom 0.47 eV above r²SCAN's, whose gap is 5.38 eV with the supercell's settings. Unless it is said below, a deep level stays put while those edges move, so its depth changes by that edge's shift.", "At a charge of −1, it has 1 C at 1.29 Å, where O had 1 C at 1.30 Å. At a charge of 0, with one unpaired electron and 71% of the atoms' spin on one N, it has 1 C at 1.31 Å, where O had 1 C at 1.30 Å. At a charge of +1, it has 1 C at 1.36 Å and 1 O at 1.50 Å, where O had 1 C at 1.30 Å, and lies 1.5 Å off the site, and one O atom has moved 1.3 Å off its site.", "At a charge of 0 the defect can capture an electron from the conduction-band bottom, which frees 4.02 eV. The atoms then move, by 3.3 amu^½ Å in mass-weighted distance, and give 1.35 eV to phonons, so the emission peaks at 2.66 eV. Of that relaxation, 0.49 eV is the correction for the cell's size, mostly for the ions' polarisation beyond it. The motion and its forces are only those within the cell. By the forces that set off that motion, the phonons' mean energy is 90 meV, and so the Huang–Rhys factor is 15. That makes the band 0.82 eV wide at half its height in the cold, and 0.85 eV at 300 K. The two states' parabolas cross 1.3 eV up, which is the classical barrier to capture without light. Any error in HSE06's gap passes into these energies. Stiff modes rule the phonons' mean energy, so the Huang–Rhys factor is a lower bound. The electron is taken from its band's edge, though by this method it first traps itself in this crystal, by 1.86 eV, which would lower the zero-phonon line by as much. In our tests in GaN, this method's emission peaks were 0.15 to 0.9 eV too low.", "N₂ and O₂ are taken as no richer than at 1000 K and 1 bar, and all else is at 0 K. With the Fermi level less than 1.41 eV below the conduction-band bottom its energy is below zero, so it would form until it had pushed the Fermi level back.", "The level (+1/0) lies inside r²SCAN's own valence band, and would leave the gap if it moved with that edge to HSE06's. By this method, the last hole at a charge of +1 is bound hardly more deeply, if at all, than one that traps itself in the perfect crystal, which gains 0.83 eV with its self-interaction avoided. So it may belong or pass to the host, and that charge may not be stable. Only the nearest neighbours are listed, so longer bonds may be left out. HSE06 often makes so wide a gap too narrow, by a few tenths of an eV or, in the widest, by over 2 eV, so levels may lie further from one edge or both than is given, and one just inside the true gap may be missed. The edges' error also passes into the formation energies of charged states, and of those with a shallow or localised carrier."]}, "run_times": {"this_property": ["Our DFT code, r²SCAN single point (20 atoms, 36 k-points): 9 s on 4 vCPUs (AMD EPYC).", "Our DFT code, HSE06 single point with band energies (20 atoms, 24 k-points, bands at 2 k-points): 53 s on 16 vCPUs (AMD EPYC).", "Our DFT code, r²SCAN single point with band energies (20 atoms, 72 k-points, bands at 4 k-points): 15 s on 4 vCPUs (AMD EPYC).", "Our DFT code, r²SCAN DFPT Γ-point phonons, permittivity and Born charges with their ground state (20 atoms, 36 k-points, further k-points of its own for the field's response): 36 s on 16 vCPUs (AMD EPYC).", "pydefect, finite-size charge corrections, 11 runs: 2 s each on 4 vCPUs, summing to 22 s.", "Its runs, timed or not, include those on the perfect crystal, and any on an element, but not those behind its hull of competing phases."]}}